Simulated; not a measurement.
{"formula": "TlSn2MoF8", "space_group": "P-1", "property": "magnetic ground state among collinear orders", "method": {"name": "r²SCAN+U (U = 2.7 eV on Mo)", "program": "dft", "known_error": "On oxides and halides with a U in our tests, it told rightly whether a magnet has a net moment or is an antiferromagnet in 158 of 184, missed measured ordered moments by 0.3 μB on average, and gave an order to 10 of 11 that really have none. Its competing phases and elements may have used any of our builds. Put on one zero, their energies agreed within 0.13 meV per atom in nine of ten, but about one magnetic run in fifty ended in another state."}, "notes": ["The moments are spins alone, and a site's is that within a sphere whose radius is about 0.4 of its atom's shortest bond. That holds only a third to three quarters of a 4d or 5d ion's spin.", "A label such as F1 counts that element's sites, in the structure's order.", "The values with spin–orbit coupling rest on a further run, with no atom moved and the spins started along c. All the others leave it out.", "The gap in r²SCAN+U may be too narrow, but a U on Mo or W can also open a gap in a crystal that is really a metal."], "caution": "Some of these results are doubtful; see the notes after them.", "structure": {"cell": {"a": 4.871, "b": 5.176, "c": 8.215, "alpha": 81.47, "beta": 87, "gamma": 90.55}, "sites": [["Tl", "1a", 0, 0, 0], ["Sn", "2i", 0.4649, 0.4608, 0.746], ["Mo", "1b", 0, 0, 0.5], ["F", "2i", 0.1963, 0.8214, 0.3191], ["F", "2i", 0.2523, 0.8509, 0.6862], ["F", "2i", 0.2766, 0.319, 0.449], ["F", "2i", 0.2609, 0.4085, 0.105]], "relaxed_in": "r²SCAN+U (U = 2.7 eV on Mo)", "starting_structure": "a calculated one from the Alexandria database"}, "values": {"magnetic_order": "ferromagnetic", "kind_of_order_is_decided_in_this_method": false, "net_moment_μB_per_formula_unit": 3.0, "magnetisation_T": 0.17, "site_moments_μB": {"Mo": 1.76, "F1": 0.03}, "with_spin_orbit": {"sizes_of_spin_moments_μB": {"Mo": 1.76}, "net_spin_moment_μB_per_formula_unit": 3.0}, "without_it_on_the_same_k_points": {"sizes_of_spin_moments_μB": {"Mo": 1.76}, "net_spin_moment_μB_per_formula_unit": 3.0}, "list_of_orders": [{"order": "spins opposed in none of the Mo–Mo pairs at 4.87 Å, none at 5.18 Å and all at 8.22 Å", "energy_meV_per_magnetic_atom": 0.0}, {"order": "parallel spins", "energy_meV_per_magnetic_atom": 0}, {"order": "spins opposed in all of the Mo–Mo pairs at 4.87 Å, none at 5.18 Å and all at 8.22 Å", "energy_meV_per_magnetic_atom": 0.1}, {"order": "spins opposed in all of the Mo–Mo pairs at 4.87 Å, none at 5.18 Å and none at 8.22 Å", "energy_meV_per_magnetic_atom": 0.1}]}, "ground_state": {"method": "r²SCAN+U", "program": "dft", "energy_above_hull_meV_per_atom": 27}, "notes_on_the_results": {"notes": ["By their coarse meshes of k-points, the list's energies can be several meV off.", "The lowest orders that were compared lie within 1 meV per magnetic atom of each other, so in this method the crystal would order only below about 10 K, if at all, unless other pairs of spins couple more strongly.", "The crystal's relaxation moved far from the starting structure.", "The magnetic order is undecided, since the lowest states are too close to rank with confidence. One of them has opposed spins and no net moment, and the values are for another.", "This is the lowest state found from 13 collinear starts. The list's distances and energies, per Mo, are from rougher runs with fewer k-points, on the structure relaxed from parallel spins. With the full k-points, and relaxed only where that promised a gain, the best other state lies within 0.1 meV per Mo of it. The gap depends on the order: in r²SCAN+U and on the same k-points, another state, with opposed spins and no net moment, has a gap that is 0.20 eV wider. The list leaves out further states, from +0.1 up."]}}